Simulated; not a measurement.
{"formula": "Sr2MoO4", "space_group": "I4/mmm", "property": "phonon-limited electrical resistivity", "method": {"name": "An attempt at harmonic phonons and their coupling to the electrons by linear response in r²SCAN, without spin–orbit coupling, and then at the Boltzmann equation, whose result our own script scales to the converged plasma energy", "program": "dft", "known_error": "In our tests it gave 0.35 to 1.6 times the measured resistivities of 37 compounds, and typically 0.85 times."}, "notes": ["The remaining notes are on the crystal's structure and ground state.", "Without a U, r²SCAN can turn an insulating oxide or halide with moments into a metal.", "r²SCAN can give a metal moments that are too large, or that the real one lacks, and can choose the wrong order."], "caution": "Some of these results are doubtful; see the notes after them.", "values": {"resistivity_300K_microohm_cm": null}, "structure": {"cell": {"a": 3.934, "c": 12.818}, "sites": [["Sr", "4e", 0, 0, 0.352], ["Mo", "2a", 0, 0, 0], ["O", "4c", 0, 0.5, 0], ["O", "4e", 0, 0, 0.1629]], "relaxed_in": "r²SCAN", "starting_structure": "a calculated one from the Materials Project"}, "ground_state": {"method": "r²SCAN", "program": "dft", "energy_above_hull_meV_per_atom": 0, "magnetic_order": "antiferromagnetic"}, "notes_on_the_results": {"notes": ["No value is given. The ground state has moments, which a run in PBEsol didn't keep, and this calculation is of the crystal without them.", "The run's numbers follow all the same. They may be far off.", "The DFT code relaxed the crystal again in r²SCAN, where its volume is 1.2% smaller. Linear response gave its harmonic phonons and their coupling to the electrons, on a mesh that stands for a supercell 11 Å wide. The electrons' smearing of 0.4 eV, with which the phonons were calculated, can hide a weak charge-density wave. For the sums over the Fermi surface, the phonons and their coupling were interpolated onto a much denser mesh.", "By the Boltzmann equation, phonons give a perfect crystal 17.4 μΩ cm at 300 K, as the inverse of its mean conductivity. It is 11.8 in the plane of a and b, and 326 along c.", "Carriers, in r²SCAN: a plasma energy of 3.93 eV, 0.31 states per eV per atom at the Fermi level, and a root mean square speed of 0.51 × 10⁶ m/s. The plasma energy is a root mean square over directions. It is 4.77 in the plane of a and b, and 0.826 along c.", "Scattering: λ = 0.22, and λ_tr = 0.30 with each collision counted by how much it turns the current. Half of λ_tr comes from phonons under 38.5 meV. The lifetime, by Drude's formula, is 18.2 fs.", "In μΩ cm, the resistivity is 1207 λ_tr over the square of the plasma energy in eV, times 0.79 for how fully 300 K excites the phonons, and times 0.95 for the rest: the current favours the states that scatter least, and the bands change within kT of the Fermi level. With only the temperature and the phonons' excitation changed, as in Ziman's formula, it rises by 0.466% per K at 300 K, and falls to 1.2 μΩ cm at 77 K, where that formula errs high. Half of the resistivity at 77 K comes from phonons under 15.0 meV.", "The mean free path, weighted by the current, is 10.1 nm. A square wire 8 nm wide along a, the best of three directions at right angles, would have 18.0 μΩ cm, if its walls scatter every electron diffusely. Wires in other directions may differ: in our two tests on cubic metals, they gave up to 7% more in NiAl, and about twice as much in ReO₃.", "By Drude's formula, the resistivity is scaled from the plasma energy on the Fermi surface's mesh to the converged one. The mean free path isn't scaled, and its change with the mesh isn't given. With an eighth of the points on the mesh for the Fermi surface, the resistivity comes out 1% lower, and the wire's differs by 2%. The full mesh's density of states is within 3% of the converged one. The phonons' own mesh wasn't refined. At q = (0.5, 0, 0.5) in the reciprocal axes of the cell that is given, where a distortion would double the primitive cell, the phonons are merely interpolated, so an instability there could be missed.", "The remaining notes are on the crystal's structure and ground state.", "In its magnetic order, a distortion strains the crystal by up to 1.1%, which is averaged out in the structure that is given."]}, "run_times": {"this_property": ["r²SCAN single point, 2 runs (7 atoms): 4 s (100 k-points) and 8 s (972 k-points) on 4 vCPUs (AMD EPYC).", "r²SCAN relaxation (7 atoms, 400 k-points, 6 steps): 7 s on 4 vCPUs (AMD EPYC).", "r²SCAN DFPT electron–phonon coupling with its ground state, Boltzmann resistivity and Eliashberg equations (7 atoms, 432 k-points, 16-point q-mesh, 8,192-point fine k- and q-mesh): 38 min on 60 vCPUs (Intel Xeon).", "Together these used 38 vCPU-hours."]}}